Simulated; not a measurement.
{"formula": "CsRbSn2Bi2", "space_group": "P3m1", "property": "orbital make-up of the electronic states", "method": {"name": "r²SCAN+rVV10, with Löwdin's projections of the states", "program": "our DFT code", "known_error": "In our tests on 61 crystals, our DFT code and VASP agreed within 0.05 eV on a centre and 1 point on a share nine times in ten, but another choice of orbitals often changes a share by 10 to 60% of itself, and typically moves a centre by 0.1 eV, or by 0.3 for an early metal's d and 0.7 for a metal's p."}, "notes": ["Our DFT code projects the states on free atoms' orbitals, made orthogonal by Löwdin's method, and our own script averages over energy, so counts and shares are approximate.", "A shell's centre is the mean energy of the middle 80% of its filled states, over all its element's atoms, and its marks are the means around their 10% and 90% points. Its count includes its share of the bonds, so a formally empty shell has one too.", "Energies are from the valence-band top, and states are counted down to −17 eV. A shell may have gaps between its marks, so its centre is a mean and needn't be a level. Weight in a distant band can pull a mark far out, and the centre too.", "The shares of the highest filled and the lowest empty state are means over any states that are degenerate with them. Those within 0.3 eV can differ, since a flatter band nearby can outweigh that state.", "The rest of the states lies in shells that aren't named, such as most elements' outer s, or in no orbital, as between the atoms. Most metals' empty p shells aren't projected on, so their neighbours' counts and shares take in part of that weight.", "The empty d shell of Cs isn't projected on, so the other atoms' shares take in part of that weight.", "These states are calculated without spin–orbit coupling, which would split Bi 6p, Cs 5p, Rb 4p and Sn 5p, and could mix or swap the make-up of the band edges.", "The remaining notes are on the crystal's structure and ground state.", "The ground state's two gaps alone don't show whether spin–orbit coupling has inverted the bands.", "Without spin–orbit coupling, the gap in r²SCAN+rVV10 of a compound of Pb, Bi or Po can be far wider than the real one, as it is in PbTe and Bi₂Te₃."], "values": {"filled_shells": {"Cs 5p": {"electrons_per_atom": 5.9, "centre_eV": -10.11, "lower_mark_eV": -10.5, "upper_mark_eV": -10.0}, "Rb 4p": {"electrons_per_atom": 6.0, "centre_eV": -12.57, "lower_mark_eV": -12.7, "upper_mark_eV": -12.4}, "Sn 5s": {"electrons_per_atom": 1.7, "centre_eV": -6.83, "lower_mark_eV": -9.5, "upper_mark_eV": -3.5}, "Sn 5p": {"electrons_per_atom": 2.6, "centre_eV": -2.21, "lower_mark_eV": -7.3, "upper_mark_eV": -1.0}, "Bi 6s": {"electrons_per_atom": 1.8, "centre_eV": -10.98, "lower_mark_eV": -11.8, "upper_mark_eV": -7.3}, "Bi 6p": {"electrons_per_atom": 3.6, "centre_eV": -2.39, "lower_mark_eV": -6.0, "upper_mark_eV": -1.0}}, "shares_within_0.3_eV_of_the_valence_band_top_percent": {"Bi 6p": 51, "Sn 5p": 29, "Sn 5s": 9, "Bi 6s": 1, "the rest": 11}, "shares_within_0.3_eV_of_the_conduction_band_bottom_percent": {"Sn 5p": 44, "Bi 6p": 24, "Bi 6s": 10, "Sn 5s": 7, "the rest": 15}, "shares_of_the_highest_filled_state_percent": {"Bi 6p": 61, "Sn 5p": 19, "Sn 5s": 13, "the rest": 6}, "shares_of_the_lowest_empty_state_percent": {"Sn 5p": 51, "Bi 6p": 30, "Bi 6s": 6, "Sn 5s": 1, "the rest": 11}}, "structure": {"cell": {"a": 4.553, "c": 13.837}, "sites": [["Cs", "1a", 0, 0, 0], ["Rb", "1b", "1/3", "2/3", 0.4998], ["Sn", "1c", "2/3", "1/3", 0.3062], ["Sn", "1c", "2/3", "1/3", 0.7926], ["Bi", "1a", 0, 0, 0.6884], ["Bi", "1b", "1/3", "2/3", 0.2019]], "relaxed_in": "r²SCAN+rVV10", "starting_structure": "a calculated one from the Open Quantum Materials Database"}, "ground_state": {"method": "r²SCAN+rVV10", "program": "our DFT code", "energy_above_hull_meV_per_atom": 6, "magnetic_order": "none"}, "notes_on_the_results": {"notes": ["The highest energy at which Cs 5p holds most of the states is −9.88 eV, and the next band begins 2.50 eV above that. The highest energy at which Rb 4p holds most of the states is −12.43 eV, and the next band begins 0.30 eV above that."]}, "run_times": {"this_property": ["Our DFT code, r²SCAN+rVV10 single point with density of states (6 atoms, 192 k-points, 784-point k-mesh for the density of states): 39 s on 16 vCPUs (Intel Xeon)."]}}